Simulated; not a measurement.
{"formula": "YF3", "space_group": "Pnma", "property": "point defect", "of": {"defect": "La on Y's site"}, "method": {"name": "HSE06 supercell at one k-point, with the atoms relaxed from where r²SCAN left them after a search in PBEsol, and corrected for its size, with r²SCAN's changes of energy in a larger supercell of 192 atoms", "program": "VASP 6.6.1, with our DFT code for the band gap and the permittivities, and pydefect 0.10.1 for the correction", "known_error": "This sort of defect wasn't checked systematically, but donors' levels deeper than 0.1 eV were 0.3 eV from measured ones on average, and anion vacancies' 0.5 eV; those tests had no larger supercell and no relaxation in the hybrid."}, "notes": ["Charges from +2 to −2 were calculated, in a supercell of 96 atoms whose images lie 10.3 Å apart. There, at one mean-value k-point, away from Γ, VASP relaxed 33 defect structures with PBEsol, and then, with r²SCAN, the best at each charge that the defect held. A relaxation stops, often at its first step in the second functional, once it is predicted to gain under 4 meV more in the first or 8 meV in the second, and that gain is counted. One that runs out of steps may have up to 50 meV left. The size correction (after Kumagai and Oba) uses a static permittivity of 9.2 to 14.1 by axis.", "An electron that might trap itself beside it wasn't sought.", "The remaining notes are on the crystal's structure and ground state.", "The gap of a halide in r²SCAN is typically 25 to 35% too narrow, by our tests."], "caution": "Some of these results are doubtful; see the notes after them.", "structure": {"cell": {"a": 6.378, "b": 6.862, "c": 4.375}, "sites": [["Y", "4c", 0.1311, 0.25, 0.0621], ["F", "4c", 0.4775, 0.25, 0.912], ["F", "8d", 0.1653, 0.5632, 0.8798]], "relaxed_in": "r²SCAN", "starting_structure": "a measured one from the Crystallography Open Database"}, "values": {"stable_charges": null, "transition_levels": null}, "ground_state": {"method": "r²SCAN", "program": "our DFT code", "energy_above_hull_meV_per_atom": 0, "magnetic_order": "none"}, "notes_on_the_results": {"notes": ["VASP then relaxed the perfect cell and three of the defect's structures in HSE06, on the same lattice. The perfect cell's atoms moved by up to 0.02 Å, which gained 0.03 eV, and the defect's structures were given the same moves beforehand. The valence-band top is the perfect cell's highest level, moved by r²SCAN's step from its k-point to the true top. The gap of 10.25 eV is HSE06's by our DFT code on r²SCAN's structure, less the 0.01 eV by which relaxing narrowed it at the cell's k-point.", "With r²SCAN, VASP also relaxed the states that are stable or nearly so in a larger supercell, of 192 atoms whose images lie 13.7 Å apart, and corrected them likewise. That changed their energies by +0.02 eV at +1, −0.01 eV at 0 and −0.04 eV at −1. HSE06 wasn't run in that cell, and its energies at those charges are given the same changes.", "Its levels in HSE06 aren't settled, since the study in r²SCAN, with self-interaction taken out, traps a hole on it, and the hybrid binds it less than that study does, and by under 0.6 eV if at all, starting from a structure from that study.", "Counting from the valence-band top, the study from r²SCAN's energies, in HSE06's gap of 10.26 eV on r²SCAN's structure, has (+1/0) at 1.52 eV; (0/−1) at 9.63 eV. That study's energy at a charge of +1 isn't plain r²SCAN's, whose self-interaction tends to spread a carrier. The trapped hole's energy is taken from its orbital, as calculated in the same structure without that carrier. Not all of that study's levels are settled.", "These further numbers aren't settled. By HSE06's own states, at +1, 0 and −1, (+1/0) lies 0.41 eV above the valence-band top, and (0/−1) lies 0.38 eV below the conduction-band bottom."]}, "run_times": {"this_property": ["Our DFT code, r²SCAN single point (16 atoms, 48 k-points): 14 s on 4 vCPUs (Intel Xeon).", "Our DFT code, HSE06 single point with band energies (16 atoms, 45 k-points, bands at 8 k-points): 62 s on 16 vCPUs (AMD EPYC).", "Our DFT code, r²SCAN single point with band energies (16 atoms, 108 k-points, bands at 4 k-points): 7 s on 4 vCPUs (AMD EPYC).", "Our DFT code, r²SCAN DFPT Γ-point phonons, permittivity and Born charges with their ground state (16 atoms, 48 k-points, further k-points of its own for the field's response): 24 s on 16 vCPUs (AMD EPYC).", "pydefect, finite-size charge corrections, 38 runs: 1 to 4 s each on 4 vCPUs, summing to 86 s.", "Its runs, timed or not, include those on the perfect crystal, and the semilocal search for the defect's structures."]}}